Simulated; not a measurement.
{"formula": "Y3Ir3Zn", "space_group": "Cmcm", "property": "orbital make-up of the electronic states", "method": {"name": "r²SCAN, with Löwdin's projections of the states", "program": "our DFT code", "known_error": "In our tests on 61 crystals, our DFT code and VASP agreed within 0.05 eV on a centre and 1 point on a share nine times in ten, but another choice of orbitals often changes a share by 10 to 60% of itself, and typically moves a centre by 0.1 eV, or by 0.3 for an early metal's d and 0.7 for a metal's p."}, "notes": ["Our DFT code projects the states on free atoms' orbitals, made orthogonal by Löwdin's method, and our own script averages over energy, so counts and shares are approximate.", "A shell's centre is the mean energy of the middle 80% of its filled states, over all its element's atoms, and its marks are the means around their 10% and 90% points. Its count includes its share of the bonds, so a formally empty shell has one too.", "In our tests against measurement (in arXiv:1505.05245 and arXiv:2007.11150), r²SCAN put the d states of Zn and Cd 1.6 to 3.2 eV too high.", "Energies are from the Fermi level, and states are counted down to −12 eV, or −17 for Y 4d and Zn 3d. A shell may have gaps between its marks, so its centre is a mean and needn't be a level. Weight in a distant band can pull a mark far out, and the centre too.", "Densities of states are of both spins, and are converged to about 5%, except beside narrow peaks and in dips. Those at the Fermi level are averaged over about 0.1 eV, so beside a steep edge they take in its tail.", "The rest of the states lies in shells that aren't named, such as most elements' outer s, or in no orbital, as between the atoms. Most metals' empty p shells aren't projected on, so their neighbours' counts and shares take in part of that weight.", "The d shell of Y is wide enough to take in part of the neighbours' states, so its weight in the filled states and at the Fermi level can be too high.", "These states are calculated without spin–orbit coupling, which would split Ir 5d."], "values": {"filled_shells": {"Y 4d": {"electrons_per_atom": 2.0, "centre_eV": -2.6, "lower_mark_eV": -4.8, "upper_mark_eV": -0.4}, "Ir 5d": {"electrons_per_atom": 8.2, "centre_eV": -2.62, "lower_mark_eV": -4.1, "upper_mark_eV": -1.0}, "Zn 3d": {"electrons_per_atom": 9.9, "centre_eV": -7.2, "lower_mark_eV": -7.4, "upper_mark_eV": -6.9}}, "states_at_the_fermi_level_per_eV_per_atom": 0.54, "mean_states_per_eV_per_atom_in_ranges_from_the_fermi_level": {"−1.5 to 0 eV": 0.68, "−0.3 to 0 eV": 0.56, "0 to 0.3 eV": 0.53, "0 to 1.5 eV": 0.65}, "shares_at_the_fermi_level_percent": {"Y 4d": 42, "Ir 5d": 34, "the rest": 23}, "states_at_the_fermi_level_per_eV_per_atom_of_its_element": {"Y 4d": 0.53, "Ir 5d": 0.42, "Zn 3d": 0.015}}, "structure": {"cell": {"a": 4.148, "b": 10.144, "c": 13.656}, "sites": [["Y", "4c", 0, 0.0164, 0.25], ["Y", "8f", 0, 0.3002, 0.1037], ["Ir", "4c", 0, 0.734, 0.25], ["Ir", "8f", 0, 0.4094, 0.5903], ["Zn", "4a", 0, 0, 0]], "relaxed_in": "r²SCAN", "starting_structure": "a calculated one from the Alexandria database"}, "ground_state": {"method": "r²SCAN", "program": "our DFT code", "energy_above_hull_meV_per_atom": 12, "magnetic_order": "none"}, "notes_on_the_results": {"notes": ["Within 1.5 eV of the Fermi level the density of states, per eV and atom and averaged over about 0.1 eV, is highest (1.11) at −1.45 eV. Within 1.5 eV of the Fermi level it is lowest (0.51) at +0.15 eV."]}, "run_times": {"this_property": ["Our DFT code, r²SCAN single point with density of states (14 atoms, 243 k-points, 1,445-point k-mesh for the density of states): 54 s on 16 vCPUs (AMD EPYC)."]}}